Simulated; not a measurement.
{"formula": "CrPd2Au6", "space_group": "C2/m", "property": "relaxed structure and formation energy", "method": {"name": "r²SCAN", "program": "dft", "known_error": "On magnetic metals in our tests, it missed measured formation enthalpies by 0.08 eV per atom and volumes by 2% on average. Its competing phases and elements may have used any of our builds. Put on one zero, their energies agreed within 0.13 meV per atom in nine of ten, but about one magnetic run in fifty ended in another state."}, "notes": ["A learned potential took the relaxation's first steps, and DFT finished it. No distortion of lower symmetry was looked for, except any that an order of spins or orbitals brings, so the crystal may be unstable against one.", "The values with spin–orbit coupling rest on a further run, with no atom moved and the spins started along c. All the others leave it out.", "The hull is built from a list of measured and predicted phases of these elements, in the same method. Most of those were relaxed by a learned potential and then loosely by DFT, which in a few left the potential's cell as it was.", "In our tests the cohesive energies of 22 transition metals missed by 0.4 eV per atom on average, and a compound carries its elements' errors in proportion.", "The states at the Fermi level are averaged over about 0.1 eV.", "A label such as Au1 counts that element's sites, in the structure's order.", "The formation energy is relative to antiferromagnetic bcc Cr, fcc Pd (ferromagnetic in r²SCAN, unlike the real metal; the moments lower that metal by about 10 meV per Pd atom) and fcc Au.", "Our list of phases has no other structure of this formula, so none was compared.", "r²SCAN puts the magnetic metals Cr, Fe and Co too low in energy beside many of their compounds, so one that has been made can seem unstable, most of all where that element is among its competing phases. In our tests, the formation energies of CoSb, Co₂P, Zr₂Co, HfCo₂, FeGe, FeSi and Cr₃Si lay about 0.1 to 0.2 eV per atom above measured ones, but those of Pt's alloys with Cr or Fe (CrPt₃, FePt, FePt₃ and Fe₃Pt) lay about as far below.", "r²SCAN can give a metal moments that are too large, or that the real one lacks, and can choose the wrong order."], "values": {"formation_energy_eV_per_atom": -0.111, "energy_above_hull_meV_per_atom": 0, "cohesive_energy_eV_per_atom": 3.69, "band_gap_eV": 0.0, "states_at_fermi_level_per_eV_per_atom": 0.37, "unenhanced_sommerfeld_coefficient_mJ_per_K2_per_mol_of_atoms": 0.87, "density_g_per_cm3": 16.03, "volume_Å3_per_atom": 16.65, "magnetic_order": "antiferromagnetic", "kind_of_order_is_decided_in_this_method": true, "net_moment_μB_per_formula_unit": 0.0, "formation_energy_with_spin_orbit_eV_per_atom": -0.118, "band_gap_with_spin_orbit_eV": 0.0, "states_at_fermi_level_with_spin_orbit_per_eV_per_atom": 0.38, "dimensions_of_bonding": 3, "is_polar": false, "nearest_neighbours_Å": {"Cr–Au": 2.8, "Pd–Au": 2.82, "Au–Au": 2.84}, "neighbours": {"Cr": "8 Au (4 at 2.80, 2 at 2.85 and 2 at 2.86 Å) and 4 Pd at 2.85 Å [cuboctahedron]", "Pd": "9 Au at 2.82 to 2.92 Å, 2 Cr at 2.85 Å and 1 Pd at 2.90 Å [cuboctahedron]", "Au1": "4 Pd (2 at 2.82 and 2 at 2.88 Å), 7 Au at 2.84 to 2.94 Å and 1 Cr at 2.85 Å [cuboctahedron]", "Au2": "8 Au at 2.85 to 2.96 Å, 3 Pd (2 at 2.85 and 1 at 2.92 Å) and 1 Cr at 2.86 Å [cuboctahedron]", "Au3": "2 Cr at 2.80 Å, 2 Pd at 2.82 Å and 8 Au at 2.85 to 2.96 Å [cuboctahedron]"}, "lowest_mixture_of_other_formulas": [{"formula": "Pd3Au8", "space_group": "C2/m", "share_of_atoms": 0.764, "formation_energy_eV_per_atom": -0.099, "structure_is_from": "Alexandria"}, {"formula": "CrAu", "space_group": "P4/mmm", "share_of_atoms": 0.208, "formation_energy_eV_per_atom": -0.147, "structure_is_by_analogy": true}, {"formula": "CrPd2Au", "space_group": "P4/mmm", "share_of_atoms": 0.028, "formation_energy_eV_per_atom": -0.19, "structure_is_from": "Alexandria"}], "energy_above_that_mixture_meV_per_atom": 0}, "structure": {"cell": {"a": 12.226, "b": 4.005, "c": 6.456, "beta": 108.51}, "sites": [["Cr", "2a", 0, 0, 0], ["Pd", "4i", 0.4456, 0, 0.6691], ["Au", "4i", 0.1082, 0, 0.6689], ["Au", "4i", 0.2204, 0, 0.3327], ["Au", "4i", 0.3391, 0, 0.9979]], "relaxed_in": "r²SCAN", "before_relaxation": {"source": "a calculated one from the Alexandria database", "space_group": "C2/m", "cell": {"a": 12.241, "b": 4.041, "c": 6.532, "beta": 107.99}, "sites": [["Cr", "2a", 0, 0, 0], ["Pd", "4i", 0.4459, 0, 0.6708], ["Au", "4i", 0.108, 0, 0.6686], ["Au", "4i", 0.2203, 0, 0.3324], ["Au", "4i", 0.339, 0, 0.9984]]}}, "run_times": {"relaxation_and_ground_state": ["The learned potential PET-OMat, first guess at the structure, which DFT may not use (9 atoms): 14 s on 4 vCPUs (AMD EPYC).", "r²SCAN single point (9 atoms, 72 k-points, spin-polarised): 10 s on 4 vCPUs (AMD EPYC).", "r²SCAN single point, 14 runs (spin-polarised): from 8 s (9 atoms, 240 k-points, light settings) to 2.1 min (18 atoms, 336 k-points) on 16 vCPUs, summing to 5.8 min.", "r²SCAN relaxation, 2 runs (spin-polarised, 5 steps): 24 s (9 atoms, 270 k-points) and 57 s (18 atoms, 144 k-points) on 16 vCPUs.", "r²SCAN relaxation (18 atoms, 144 k-points, spin-polarised, 5 steps): 3.8 min on 32 vCPUs (AMD EPYC).", "r²SCAN single point, 2 runs (18 atoms, 336 k-points, spin-polarised): 5.0 to 6.0 min each on 32 vCPUs (AMD EPYC).", "r²SCAN single point with band energies (18 atoms, 336 k-points, bands at 384 k-points, spin-polarised): 2.4 min on 16 vCPUs (AMD EPYC).", "r²SCAN single point with density of states (18 atoms, 75 k-points, 600-point k-mesh for the density of states, spin-polarised): 66 s on 16 vCPUs (Intel Xeon).", "r²SCAN+SOC single point with density of states (18 atoms, 75 k-points, 600-point k-mesh for the density of states): 8.8 min on 16 vCPUs (Intel Xeon).", "Together these used 13 vCPU-hours."]}}